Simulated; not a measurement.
{"formula": "C30H18N4", "space_group": "P-1", "property": "band gap", "method": {"name": "HSE06, without phonons or spin–orbit coupling, but for the values that name the coupling", "program": "dft", "known_error": ""}, "notes": ["Coordinates of k are in the reciprocal axes of the conventional cell."], "structure": {"cell": {"a": 6.616, "b": 8.92, "c": 9.233, "alpha": 105.47, "beta": 100.3, "gamma": 95.28}, "sites": [["C", "2i", 0.0109, 0.1464, 0.4753], ["C", "2i", 0.0346, 0.98, 0.652], ["C", "2i", 0.0478, 0.1348, 0.6294], ["C", "2i", 0.0683, 0.9539, 0.8071], ["C", "2i", 0.0953, 0.2748, 0.749], ["C", "2i", 0.1074, 0.4225, 0.7177], ["C", "2i", 0.1399, 0.2904, 0.9084], ["C", "2i", 0.3741, 0.7024, 0.1487], ["C", "2i", 0.3972, 0.8588, 0.1495], ["C", "2i", 0.3999, 0.6622, 0.2859], ["C", "2i", 0.451, 0.7791, 0.4273], ["C", "2i", 0.447, 0.9801, 0.2882], ["C", "2i", 0.4748, 0.94, 0.4291], ["C", "2i", 0.4792, 0.7427, 0.5705], ["C", "2i", 0.4711, 0.1422, 0.2932], ["H", "2i", 0.0448, -0.0039, 0.1286], ["H", "2i", 0.0186, 0.2626, 0.4588], ["H", "2i", 0.0536, 0.8285, 0.7956], ["H", "2i", 0.222, 1.0103, 0.8752], ["H", "2i", 0.3343, 0.6106, 0.0401], ["H", "2i", 0.3752, 0.8881, 0.0416], ["H", "2i", 0.3775, 0.5393, 0.2827], ["H", "2i", 0.4566, 0.6202, 0.5686], ["H", "2i", 0.4483, 0.1729, 0.186], ["N", "2i", 0.1193, 0.5446, 0.6956], ["N", "2i", 0.1811, 0.3153, 0.0409]], "relaxed_in": "r²SCAN+rVV10", "starting_structure": "a measured one from the Crystallography Open Database"}, "values": {"band_gap_eV": 1.15, "gap_type": "indirect, but nearly direct", "valence_top_at": "zone-boundary point k = (0, 0, 0.5)", "conduction_bottom_at": "zone-boundary point k = (0.5, 0.5, −0.5)", "least_direct_gap_eV": 1.16, "least_direct_gap_at": "zone-boundary point k = (0.5, 0.5, −0.5)", "band_gap_with_spin_orbit_eV": 1.15}, "ground_state": {"method": "r²SCAN+rVV10", "program": "dft", "energy_above_hull_meV_per_atom": 251, "band_gap_eV": 0.72, "magnetic_order": "none"}, "notes_on_the_results": {"notes": ["Spin–orbit coupling doesn't change the gap in r²SCAN on this structure, and so is taken not to change HSE06's.", "The remaining notes are on the crystal's structure and ground state.", "Its volume ends 8% smaller than in the measured structure from which it began. The calculation leaves out thermal and zero-point expansion."]}, "run_times": {"this_property": ["HSE06 single point with band energies (52 atoms, 36 k-points, bands at 6 k-points): 41 s on 32 vCPUs (Intel Xeon).", "r²SCAN single point, 2 runs (52 atoms): 5 s (24 k-points) and 17 s (96 k-points) on 16 vCPUs (AMD EPYC).", "r²SCAN single point with band energies, 2 runs (52 atoms, 48 k-points): 20 s (bands at 155 k-points) and 26 s (bands at 52 k-points) on 16 vCPUs.", "r²SCAN+SOC single point with band energies (52 atoms, 36 k-points, with a search for the band edges over many further k-points): 21 s on 16 vCPUs (AMD EPYC).", "Together these used 46 vCPU-minutes.", "Of these, the runs added for a study of the band edges with spin–orbit coupling (methods run: r²SCAN, r²SCAN+SOC) used 24 vCPU-minutes.", "A calculation may also rest on runs that weren't added for it."]}}